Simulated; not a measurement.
{"fragment": "MoO2(CH3)F", "formula": "MoCH3O2F", "face": "Mo(110)", "about": "Part of a network of reactions for the thermal atomic layer deposition of Mo on itself. The slab was cut from the crystal at rev-vdW-DF2's lattice (a = 3.149 Å), and is 6.7 Å thick, with its lowest 50% of atoms held. In rev-vdW-DF2's tests of this slab with Cl, CO and an adatom, a finer k-mesh than the energies' moved an energy of adsorption by up to 0.03 eV (1.5%), a wider cell (where the site was the same) by 0.02 eV (0.8%), and more held layers by 0.02 eV (0.9%), where the percentages are of those energies' mean size. ", "method": "Plane-wave PAW DFT. rev-vdW-DF2 made the structures and vibrations, from starts that learned potentials proposed, and r²SCAN+rVV10, optB88-vdW and RPBE are single points on those structures. optB88-vdW is close kin to rev-vdW-DF2, so their agreement shows little, and RPBE has no dispersion, so it binds large fragments too weakly. A star marks what is adsorbed. Each fragment is alone in its cell on a clean face, where a film that grows is crowded and rough. Energies are electronic, with no zero-point energy unless they say so. The slab is Mo64, with its lowest 32 atoms held, in a cell of 1.12 nm² by 22.5 Å, with a dipole correction. Its k-mesh is 2×2 shifted for structures and 3×3 for energies, which are extrapolated from a Gaussian smearing of 0.2 eV. Each energy had a search for lower electronic states. rev-vdW-DF2's also tested for a magnet, and the other methods have spin only where it found one. Free molecules and solids were relaxed in rev-vdW-DF2 too, in cells and meshes of their own, and each method has one cutoff for them and the slab. Atoms count as bonded within 1.22 times the sum of their covalent radii plus 0.1 Å, and hollows of different stacking aren't told apart. Wavenumbers are with the slab held still, so by the reduced mass the stretch of a bond to one of its atoms is too low, by up to about half where that atom is much the lighter.", "search": "The learned potential PET-MAD relaxed 112 starts, which were made by docking it at random sites. It then tried 96 changes to the lowest. Another learned potential relaxed 144 more starts. DFT relaxed 5 of the proposed structures.", "known_errors": ["Against 9 binding energies of H, O and small molecules on Ru, Rh and Ir, derived from measurements, the mean absolute error was 0.33 eV (29% of the mean size) in rev-vdW-DF2, 0.49 (43%) in r²SCAN+rVV10, 0.33 (29%) in optB88-vdW and 0.29 (25%) in RPBE. In rev-vdW-DF2, all of them were too strong. RPBE's error is mostly that of NH₃ and two alkanes, which it binds too weakly or not at all. In rev-vdW-DF2, 7 differences between them of over 0.2 eV (0.61 on average) were 25% off, and 100% had the right sign. So rev-vdW-DF2 missed our pass mark (0.2 eV and 25%, with differences under 50% off and 85% right in sign). Trends between faces are barely tested. No measured case had a halogen, a precursor or a large ligand, or was on Mo or a compound.", "In all 26 whole reactions that were checked against tabulated enthalpies (of metal halides, carbonyls and RuO₄), all four methods put the way from the gaseous precursor to the film too far uphill, by a mean 1.6 to 1.9 eV a molecule (47% to 57% of the mean size). Their spread doesn't show this error, and how it's shared among the steps is unknown.", "A random 75 early fragments were searched again, about three times as hard and from another seed. In rev-vdW-DF2 that found a state over 0.1 eV lower (3% of a mean formation energy) in 6 of them, by at most 0.8 eV. The larger ones among them had had about 50 to 65 starts on PET-MAD, where later ones have 112."], "first_starts_that_became_something_else_on_PET-MAD": {"MoO(CH3)F* + O*": 24, "MoO2(CH3)* + F*": 12, "MoO2F* + CH3*": 5, "Mo(CH3)F* + 2 O*": 2, "others": 4}, "formation_energy_eV": {"reaction": "Mo(solid) + CH4(g) + HF(g) + 2 H2O(g) → MoO2(CH3)F* + 3 H2(g)", "rev-vdW-DF2": -3.11, "r²SCAN+rVV10": -3.38, "optB88-vdW": -3.36, "RPBE": -1.51, "range": "1.87 eV, 66% of their mean size (0.27 eV without RPBE)", "signs": "agree"}, "in_rev-vdW-DF2": {"bonded": "Mo to 4 Mo; C to 2 Mo; H to 1 Mo; O to 3 Mo (×2)", "bonds_to_the_slab_Å": {"Mo1–Mo(s)": [2.5, 2.57, 2.83, 3.01], "C2–Mo(s)": [2.29, 2.53], "H5–Mo(s)": [2.12], "O7–Mo(s)": [2.1, 2.1, 2.26], "O8–Mo(s)": [2.11, 2.15, 2.15]}, "own_bonds_Å": {"Mo1–C2": 2.48, "C2–H3": 1.1, "Mo1–H4": 2.08, "C2–H4": 1.15, "C2–H5": 1.14, "Mo1–F6": 1.9, "Mo1–O7": 2.1, "Mo1–O8": 2.14}, "bader_charge_e": -2.13, "bader_charges_e": {"Mo1": 1.2, "C2": -0.44, "H3": 0.05, "H4": -0.05, "H5": -0.03, "F6": -0.64, "O7": -1.12, "O8": -1.1}, "work_function_eV": {"clean": 4.84, "with_it": 4.87}, "d_band_centre_of_the_bonded_atoms_when_clean_eV": -0.21, "largest_move_of_a_slab_atom_Å": 0.13, "wavenumbers_cm-1": "83 108 129 178 199 216 271 314 327 362 368 388 442 452 470 597 633 740 1235 1322 1400 2481 2535 2982", "poses_and_their_eV_above_it_on_the_structures_mesh": [["Mo to 4 Mo; C to 2 Mo; H to 1 Mo; O to 3 Mo (×2)", 0.0], ["Mo to 4 Mo; C to 1 Mo; H to 1 Mo; O to 3 Mo (×2)", 0.07], ["Mo to 4 Mo; C to 1 Mo; H to 1 Mo; O to 2 Mo; O to 3 Mo", 0.09], ["Mo to 4 Mo; C to 3 Mo; O to 3 Mo (×2)", 0.15]], "structure_Å": "Mo1 0.00 0.00 1.94; C2 2.15 1.22 2.09; H3 1.97 2.13 2.69; H4 1.88 0.34 2.78; H5 3.27 1.02 2.16; F6 -0.53 1.11 3.39; O7 0.44 -1.99 1.40; O8 -2.04 -0.38 1.41; Mo(s) -0.87 -1.31 -0.09; Mo(s) -1.73 1.32 0.13; Mo(s) 1.94 -1.34 0.07; Mo(s) 1.02 1.34 0.10; Mo(s) 3.69 1.26 0.09; Mo(s) 0.14 -3.80 0.09; Mo(s) -3.54 -1.21 0.11"}, "run_times": ["a search for a fragment's poses with the learned potential PET-MAD (72 atoms): 617 s on 16 vCPUs (AMD EPYC).", "relaxations with a learned potential, and not DFT (72 atoms): 27 s on one shared H100.", "rev-vdW-DF2 relaxation of a slab, 6 runs (64 to 72 atoms): 29 to 208 s each on 16 vCPUs (AMD EPYC, Intel Xeon).", "rev-vdW-DF2 single point on a slab, with a search for lower electronic states, 4 runs (64 to 72 atoms): 19 to 790 s each on 16 vCPUs (AMD EPYC, Intel Xeon).", "r²SCAN+rVV10 single point on a slab, with a search for lower electronic states, 2 runs (64 to 72 atoms): 123 to 360 s each on 16 vCPUs (AMD EPYC).", "optB88-vdW single point on a slab, with a search for lower electronic states, 2 runs (64 to 72 atoms): 37 to 68 s each on 16 vCPUs (AMD EPYC).", "RPBE single point on a slab, with a search for lower electronic states, 2 runs (64 to 72 atoms): 32 to 57 s each on 16 vCPUs (AMD EPYC, Intel Xeon).", "rev-vdW-DF2 force constants of an adsorbate by finite differences in the DFT code, 2 runs (72 atoms): 380 to 513 s each on 16 vCPUs (AMD EPYC, Intel Xeon)."]}